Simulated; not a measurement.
{"formula": "CsRbGeOSeS", "space_group": "C2/m", "property": "refractive index and optical absorption", "method": {"name": "r²SCAN+rVV10 by independent particles, moved to HSE06's gap, without excitons, local fields, phonons or spin–orbit coupling", "program": "dft", "known_error": "In our tests on 54 crystals with direct gaps over 1.2 eV, it missed the refractive index measured below the gap by 3% on average, while Abbe numbers were about a quarter too high, and absorption near the edge was often only half the measured."}, "notes": ["The onsets share the error of HSE06's gap. In our tests on 150 semiconductors to which it gave 1 to 4 eV, HSE06 missed the measured gap by 0.3 eV on average, and was up to about 1 eV too narrow in ionic ones.", "The remaining notes are on the crystal's structure and ground state.", "The gap in r²SCAN+rVV10 is typically 20 to 30% too narrow, by our tests."], "caution": "Some of these results are doubtful; see the notes after them.", "values": {"refractive_index_at_long_wavelengths": 1.86, "electronic_permittivity": 3.47, "refractive_index_at_589_nm": 1.92, "refractive_index_at_589_nm_by_polarisation": {"along b": 1.79, "at 52° from c": 1.9, "at 12° from a": 2.06}, "birefringence_at_long_wavelengths": 0.227, "birefringence_at_589_nm": 0.265, "abbe_number": 22, "onset_of_direct_absorption_at_1_per_μm_eV": 3.86, "onset_above_band_gap_eV": 0.18, "onset_of_direct_absorption_at_10_per_μm_eV": 4.82, "direct_absorption_at_589_nm_per_μm": 0, "efficiency_of_an_ideal_solar_cell_0.5_μm_thick_by_direct_absorption_percent": 0.2}, "structure": {"cell": {"a": 14.338, "b": 6.925, "c": 9.666, "beta": 129.78}, "sites": [["Cs", "4i", 0.0653, 0, 0.296], ["Rb", "4i", 0.3243, 0, 0.2162], ["Ge", "4i", 0.3936, 0, 0.8334], ["O", "4g", 0, 0.3163, 0], ["Se", "4i", 0.2124, 0, 0.7782], ["S", "4i", 0.3865, 0, 0.6042]], "relaxed_in": "r²SCAN+rVV10", "starting_structure": "a calculated one from the Open Quantum Materials Database"}, "ground_state": {"method": "r²SCAN+rVV10", "program": "dft", "energy_above_hull_meV_per_atom": 21, "magnetic_order": "none"}, "notes_on_the_results": {"notes": ["Every transition is moved up by 0.67 eV, which makes the least direct gap 3.75 eV, as in HSE06. The band gap in HSE06 is 3.68 eV, and without phonons nothing is absorbed between the two.", "The transition across r²SCAN+rVV10's least direct gap, at Γ, is allowed: its Kane energy 2|p|²/m is 1.04 eV, as a mean over polarisations. That is summed over the 2 transitions within about 0.03 eV of the lowest.", "Some polarisation reaches 1 per μm at 3.77 eV, and at 4.27 eV all of them do, a spread of 0.50 eV. The first polarisation lies at 9° from c and the last along b, 90° apart.", "Up to 11 eV, the mean ε₂, smoothed by 0.1 eV, has peaks of 4.7 at 5.7 eV, 6.5 at 7.4 eV and 4.2 at 9.1 eV.", "Spin–orbit coupling, which is left out, narrows the band gap by 0.07 eV, and may move the onsets by as much."]}, "run_times": {"this_property": ["HSE06 single point with band energies (12 atoms, 18 k-points, bands at 5 k-points): 15 s on 16 vCPUs (AMD EPYC).", "r²SCAN+rVV10 single point with independent-particle optics (12 atoms, 45 k-points, 125 bands, k·p interpolation between the k-points): 75 s on 4 vCPUs (AMD EPYC).", "r²SCAN+rVV10 single point with independent-particle optics (12 atoms, 45 k-points, 1 k-point for the optics, 28 empty bands): 41 s on 4 vCPUs (AMD EPYC).", "Together these used 12 vCPU-minutes."]}}